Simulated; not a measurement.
{"formula": "Sr2Pd3Ge", "space_group": "R-3m", "property": "surface energy and work function", "of": {"face": "(1 0 -1 1)", "termination": "half a plane of Pd, with Sr at 0.59 Å beneath it as cut"}, "method": {"name": "r²SCAN on a slab", "program": "dft", "known_error": "In our r²SCAN tests, work functions were 0.2 eV too low on average and up to 0.7 (37 faces of 16 crystals), and five elements' mean surface energies within 21% of measurement; compounds' are untested."}, "notes": ["The surface stress is rough: in our test on one face of a metal, it went from 0.8 to 1.9 N/m with the mesh and the thickness.", "The cut leaves half of one plane on each side, and a face that ends in a whole plane can have very different values.", "The cut breaks 26.6 Sr–Pd (3.11 to 3.31 Å), 11.4 Sr–Sr (3.24 to 3.48 Å), 7.6 Pd–Pd (2.88 Å), 7.6 Sr–Ge (3.37 Å) and 3.8 Pd–Ge (2.70 Å) bonds per nm², for the two new faces together.", "The slab is bare and stoichiometric. A learned potential (PET-OMat) chose its cut and starting positions, from which r²SCAN relaxed it. A reconstruction may have been missed, and no other thickness was tried."], "values": {"surface_energy_J_per_m2": 0.75, "work_function_eV": 2.48, "tensile_surface_stress_averaged_over_directions_N_per_m": 1.5, "outer_atoms_move_out_from_slab_middle_A": {"Pd": -0.44}}, "structure": {"cell": {"a": 5.766, "c": 12.725}, "sites": [["Sr", "6c", 0, 0, 0.3727], ["Pd", "9d", 0.5, 0, 0.5], ["Ge", "3a", 0, 0, 0]], "relaxed_in": "r²SCAN", "starting_structure": "a calculated one from the Alexandria database", "slab": {"atoms": 36, "thickness_A": 13.9, "surface_cell": {"a": 5.77, "b": 9.11, "gamma": 90.0}}}, "ground_state": {"method": "r²SCAN", "program": "dft", "energy_above_hull_meV_per_atom": 38, "magnetic_order": "none"}, "notes_on_the_results": {"notes": ["Another cut of this face gives 0.8 J/m², as the mean of its two sides."]}, "run_times": {"this_property": ["The learned potential PET-OMat, first guess at the structure, which DFT may not use (6 atoms): 9 s on 4 vCPUs (AMD EPYC).", "The learned potential PET-OMat, screening and relaxations of candidate slabs, 4 runs (at most 112 atoms): from 39 s (1 face) to 4.7 min (12 faces) on 16 vCPUs (AMD EPYC), summing to 7.5 min.", "r²SCAN relaxation in a fixed cell, 6 runs (cell with vacuum): from 30 s (24 atoms, 49 k-points, 5 steps) to 2.0 min (48 atoms, 28 k-points, 5 steps) on 16 vCPUs (Intel Xeon), summing to 7.0 min.", "r²SCAN single point, 9 runs: from 23 s (12 atoms, 840 k-points) to 3.5 min (48 atoms, 60 k-points, cell with vacuum) on 16 vCPUs, summing to 15 min.", "r²SCAN single point, 3 runs (6 atoms): from 60 s (1,600 k-points) to 1.9 min (1,870 k-points) on 4 vCPUs (Intel Xeon), summing to 3.9 min.", "Together these used 8.1 vCPU-hours.", "These runs were for 6 cuts of its faces together."]}}